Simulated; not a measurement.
{"formula": "Sc2TiCo5Si2", "space_group": "P4/mbm", "property": "Bader charges", "method": {"name": "r²SCAN, with Bader's analysis of the density", "program": "our DFT code", "known_error": "In our tests on over 100 crystals, our DFT code's and VASP's mean charges of an element differed by 0.01 e in the median, and by about 0.3 e at most, in perchlorates, where our DFT code's match a calculation with all the electrons."}, "notes": ["Sites are numbered by element in the order of the structure's list, and are given only where an element's atoms differ by 0.05 e or more.", "A Bader charge is not an oxidation state: in a salt it's usually smaller, and in an alloy it also counts how the atoms share the space.", "Our own script averages the atoms' charges, and gives any maximum of the density on a bond between two like atoms of a non-metal or metalloid to those atoms.", "Electrons between the atoms, as in an electride, count as an atom's unless the density has a maximum there.", "The remaining notes are on the crystal's structure and ground state.", "r²SCAN puts the magnetic metals Cr, Fe and Co too low in energy beside many of their compounds, so one that has been made can seem unstable, most of all where that element is among its competing phases.", "r²SCAN can give a metal moments that are too large, or that the real one lacks, and can choose the wrong order."], "structure": {"cell": {"a": 9.293, "c": 3.101}, "sites": [["Sc", "4g", 0.1737, 0.6737, 0], ["Ti", "2a", 0, 0, 0], ["Co", "2c", 0, 0.5, 0.5], ["Co", "8j", 0.0636, 0.2082, 0.5], ["Si", "4g", 0.3746, 0.8746, 0]], "relaxed_in": "r²SCAN", "starting_structure": "a calculated one from the Alexandria database"}, "values": {"mean_charges_e": {"Sc": 1.58, "Ti": 1.34, "Co": -0.88, "Si": -0.04}, "charges_of_unlike_sites_e": {"Co1": -0.83, "Co2": -0.9}, "mean_basin_volumes_Å3": {"Sc": 10.3, "Ti": 10.2, "Co": 15.6, "Si": 12.5}}, "ground_state": {"method": "r²SCAN", "program": "our DFT code", "energy_above_hull_meV_per_atom": 98, "magnetic_order": "ferromagnetic"}, "run_times": {"this_property": ["Our DFT code, r²SCAN single point with Bader charges (20 atoms, 400 k-points, spin-polarised): 69 s on 16 vCPUs (AMD EPYC)."]}}